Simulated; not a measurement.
{"formula": "Cs4Mn2PdF12", "space_group": "I4_1/amd", "property": "magnetic ordering temperature, exchange couplings and magnons", "method": {"name": "r²SCAN+U (U = 1.7 eV on Mn) fit to collinear orders' energies, with a classical Monte Carlo", "program": "The DFT code and UppASD 6.0.2", "known_error": "On oxides and fluorides with a U it was mostly too low, and came within a quarter of the measured ordering temperature for 7 of 9 in our first test but only 1 of 11 in a second, where it gave 0.1 to 2 times the measured one, and it was far too high for a ferromagnetic iodide."}, "notes": ["The couplings are from the energies of collinear orders, with the relaxed crystal held. 13 runs were made, in cells of up to 76 atoms. The k-meshes have 8 to 16 points.", "The Curie–Weiss temperature is much rougher than an ordering temperature, and can have the wrong sign where couplings compete.", "A coupling's neighbours are the number of such pairs that an atom of its first site has, on average.", "With the same couplings, quantum spins S would have mean-field and Curie–Weiss temperatures (S + 1)/S times as large as these classical ones.", "With a U the couplings and magnons may still be too strong. Classical spins order too low, which can hide that in the temperature.", "The remaining notes are on the crystal's structure and ground state.", "In our tests on five chlorides and bromides, the gap in r²SCAN with a U was up to 1.5 eV too narrow. We have tested no fluoride, whose gap may be several eV too narrow.", "r²SCAN+U can choose the wrong magnetic order, or give one to a crystal that really has none."], "caution": "Some of these results are doubtful; see the notes after them.", "values": {"neel_temperature_K": null, "mean_field_temperature_K": 7.2, "curie_weiss_temperature_K": -20, "model_keeps_the_order": true, "magnon_bandwidth_meV": 1.8, "mean_spins_with_what_they_induce_μB": {"Mn": 4.0}, "chief_couplings": [{"pair": "Mn–Mn", "distance_Å": 6.06, "neighbours": 4, "spins": "opposed", "J_meV": -0.87}, {"pair": "Mn–Mn", "distance_Å": 6.38, "neighbours": 2, "spins": "opposed", "J_meV": 0.01}, {"pair": "Mn–Mn", "distance_Å": 6.43, "neighbours": 4, "spins": "parallel", "J_meV": 0.04}, {"pair": "Mn–Mn", "distance_Å": 8.57, "neighbours": 2, "spins": "parallel", "J_meV": -0.89}]}, "structure": {"origin_choice": 2, "cell": {"a": 8.566, "c": 19.198}, "sites": [["Cs", "16f", 0.2581, 0, 0], ["Mn", "8e", 0, 0.25, 0.1231], ["Pd", "4a", 0, 0.75, 0.125], ["F", "8e", 0, 0.25, 0.0269], ["F", "8e", 0, 0.25, 0.2193], ["F", "16h", 0, 0.016, 0.8756], ["F", "16h", 0, 0.0368, 0.6269]], "relaxed_in": "r²SCAN+U (U = 1.7 eV on Mn)", "starting_structure": "a measured one from the Crystallography Open Database"}, "ground_state": {"method": "r²SCAN+U", "program": "dft", "energy_above_hull_meV_per_atom": 25, "magnetic_order": "antiferromagnetic"}, "notes_on_the_results": {"notes": ["They are fitted to E = −Σ J e·e over pairs of unit vectors, so a positive J favours parallel spins. There are 6 couplings, out to 8.6 Å, which take in those of longer bonds. Of the couplings, 2 are too small to tell from none, and taken as none. The fit misses the energies by 0.01 meV per spin, where those energies span 3.7 meV per spin.", "All of one atom's couplings add up to: Mn +1.87 meV. In such a sum each counts as positive where it favours this order. In the model, parallel spins lie 3.5 meV per spin above this order, with the structure held.", "In the model this order is stable against every small turn, so no spiral, canting or other order lies lower.", "In a classical Monte Carlo (UppASD) it orders at 0.74 K, against 7.2 K in mean field. Many other orders have almost the same energy, and the order in which the simulated sample began may only be frozen in, so the Monte Carlo's figure is an upper bound.", "The magnons are from linear spin-wave theory without anisotropy, and long waves travel at 0.27 km/s in the fastest direction and 0.07 in the slowest. But the long waves depend too much on distant couplings for that to be given as a value."]}, "run_times": {"this_property": ["r²SCAN+U single point, 3 runs (38 atoms, 16 k-points, spin-polarised): 45 to 61 s each on 4 vCPUs (AMD EPYC), summing to 2.6 min.", "r²SCAN+U single point, 10 runs (spin-polarised): from 17 s (38 atoms, 16 k-points) to 88 s (76 atoms, 15 k-points) on 16 vCPUs (AMD EPYC), summing to 8.4 min.", "UppASD, classical Heisenberg Monte Carlo temperature scan with the model's ground state and spin waves (4 spins and 24 couplings per cell, supercells of some thousands of spins): 19 s on 16 vCPUs (Intel Xeon).", "Together these used 2.5 vCPU-hours."]}}